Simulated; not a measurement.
{"formula": "BaCa3Cu", "space_group": "Pm-3m", "property": "magnetic moments under pressure", "method": {"name": "r²SCAN, from cells of slightly less and more volume with the shape and atoms relaxed, at 0 K", "program": "dft", "known_error": "In our tests of r²SCAN on three strongly magnetic metals, the net moment's fall with pressure was within 12% of the measured one in two of them, but three times too small in YFe₂, and in 29 crystals whose d ln m/d ln V was 1 or more, another meta-GGA found no magnetic order in half, and typically differed by a factor of two in the rest."}, "notes": ["The remaining notes are on the crystal's structure and ground state.", "r²SCAN can give a metal moments that are too large, or that the real one lacks, and can choose the wrong order."], "structure": {"cell": {"a": 5.846}, "sites": [["Ba", "1a", 0, 0, 0], ["Ca", "3c", 0, 0.5, 0.5], ["Cu", "1b", 0.5, 0.5, 0.5]], "relaxed_in": "r²SCAN", "starting_structure": "a calculated one from the Alexandria database"}, "values": {"log_moment_slope_with_log_volume": 0.18, "hydrostatic_bulk_modulus_GPa": 20.0}, "ground_state": {"method": "r²SCAN", "program": "dft", "energy_above_hull_meV_per_atom": 41, "magnetic_order": "ferromagnetic"}, "notes_on_the_results": {"notes": ["With 2% less and more volume (steps of 0.02 in ln V), and the shape and atoms relaxed, in the same magnetic order, the pressure changes by +0.42 and −0.39 GPa, which is a bulk modulus of 20.0 GPa.", "The integral of the spin density's size, which is 0.35 μB per atom, changes by −0.41% when squeezed and by +0.32% when stretched, so d ln m/d ln V is 0.18. The net moment changes by +0.004 and −0.003 μB per formula unit."]}, "run_times": {"this_property": ["r²SCAN relaxation in a fixed cell, 3 runs (5 atoms, 500 k-points, spin-polarised, 1 step): 11 s each on 16 vCPUs (Intel Xeon), summing to 33 s."]}}